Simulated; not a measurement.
{"material": "amorphous W₅₁Y₂₀Pd₁₇Al₁₂", "nominal_atomic_percent": {"Al": 12.0, "Pd": 17.0, "W": 51.0, "Y": 20.0}, "how_its_cells_were_made": "The learned potential PET-MAD-S 1.6 cooled 6 melts of about 100 atoms (starting temperature 2900 to 3200 K) at 32 to 35 K/ps, with its pressure corrected to DFT's, to 45% of their starting temperature, and then to 300 K in a few ps. VASP, in r²SCAN at one k-point, without spin, then relaxed each glass's atoms and volume at 0 K. So fast a quench leaves more disorder than a real glass has, and the composition may really crystallise or unmix.", "caution": "Some of these results are doubtful; see the notes after them.", "cell": "Number 1 of 6. One cell's values scatter about the glass's.", "atoms_in_the_cell": {"Al": 12, "Pd": 17, "W": 51, "Y": 20}, "structure": {"method": "A learned potential's quench, relaxed in r²SCAN by VASP.", "cubic_cell_side_angstrom": 12.321, "positions_angstrom": {"Al": [[8.2, 3.9, 6.23], [5.08, 4.95, 2.48], [7.04, 11.64, 6.31], [4.33, 7.17, 6.75], [10.46, 2.68, 10.53], [6.74, 11.7, 11.1], [7.46, 4.76, 1.46], [5.37, 3.46, 8.29], [1.7, 6.69, 5.71], [0.34, 7.08, 12.07], [8.54, 7.17, 1.7], [3.42, 8.12, 8.9]], "Pd": [[2.64, 4.3, 2.3], [11.16, 0.56, 9.18], [6.47, 2.12, 6.34], [10.13, 3.54, 7.91], [9.45, 7.28, 9.89], [12.26, 5.1, 6.94], [8.54, 3.06, 12.08], [0.39, 3.02, 9.43], [3.33, 2.32, 7.19], [4.87, 5.87, 9.06], [6.43, 2.15, 10.31], [4.55, 0.05, 11.75], [6.0, 6.89, 1.14], [7.22, 10.72, 8.75], [6.4, 5.67, 6.58], [3.25, 2.15, 0.49], [2.39, 6.44, 10.65]], "W": [[11.18, 7.57, 2.16], [5.08, 9.75, 0.64], [11.07, 10.46, 3.64], [8.4, 10.9, 4.15], [10.98, 2.18, 0.96], [9.13, 9.54, 6.24], [4.62, 0.47, 5.47], [0.87, 3.78, 4.59], [7.05, 6.41, 3.96], [0.42, 9.42, 1.14], [4.84, 7.69, 11.18], [4.16, 12.26, 2.38], [11.57, 6.4, 4.69], [1.0, 6.41, 2.95], [0.52, 11.4, 5.39], [6.77, 8.65, 5.52], [6.95, 8.93, 2.62], [2.96, 9.77, 2.07], [11.64, 11.86, 1.18], [9.39, 5.41, 3.47], [10.67, 3.63, 5.07], [4.7, 9.91, 6.84], [6.87, 3.49, 3.86], [1.09, 8.85, 3.96], [2.17, 11.73, 0.3], [3.07, 10.75, 4.66], [2.17, 9.21, 6.64], [0.29, 11.06, 7.99], [9.12, 2.92, 2.7], [0.17, 10.88, 10.77], [9.09, 1.33, 5.0], [1.22, 11.61, 2.86], [10.85, 9.06, 11.82], [10.36, 11.83, 6.27], [11.72, 8.89, 5.94], [2.57, 10.62, 9.19], [6.62, 0.84, 3.75], [4.31, 2.34, 3.1], [2.3, 1.33, 4.47], [2.33, 9.24, 11.47], [5.61, 10.64, 4.06], [0.27, 1.07, 11.58], [4.87, 9.94, 10.19], [2.58, 12.04, 7.01], [9.35, 8.11, 4.1], [11.49, 1.29, 3.75], [1.18, 1.84, 2.12], [9.5, 9.81, 1.65], [11.85, 4.23, 2.54], [7.07, 11.28, 1.53], [9.22, 0.3, 2.34]], "Y": [[3.13, 6.89, 1.03], [4.18, 7.76, 3.99], [6.72, 7.91, 8.52], [2.63, 1.41, 9.89], [11.4, 5.43, 9.59], [1.2, 4.06, 12.06], [6.41, 1.83, 0.88], [0.15, 1.86, 6.88], [8.49, 1.29, 8.34], [4.85, 4.38, 11.57], [10.15, 5.27, 0.24], [4.17, 4.26, 5.31], [5.19, 0.29, 8.58], [9.92, 9.99, 9.0], [2.37, 4.9, 8.25], [7.7, 8.82, 11.64], [0.4, 8.16, 8.92], [7.88, 4.66, 9.62], [9.43, 6.53, 6.85], [9.49, 12.19, 11.57]]}}, "density": {"method": "The volume that VASP's r²SCAN gave after the learned potential's quench.", "known_error": "Against 31 measured amorphous metals it was 3% high on average, and its root-mean-square error in a change was 9%.", "g_per_cm3": 11.8}, "resistivity": {"method": "Calculated by the Kubo–Greenwood formula, in r²SCAN without spin, by our plane-wave PAW DFT code, at 500 eV on a shifted 3×3×3 mesh. The formula's delta function is broadened to a half-width of 0.1 eV at 1/e of its height. The conductivity is averaged over the axes. The structure is VASP's relaxed one, with no thermal motion, so the temperature enters only by the Fermi function. Spin–orbit coupling, localisation beyond the cell, and a real sample's impurities, voids and surfaces are left out.", "known_error": "It narrowly missed our bar on 93 measured amorphous metals with under 40% of Mn, Fe and Co. It was about 10% low on average, and the root-mean-square error of the logarithm was 26% (32% among films), against 53% for one constant. By a split made afterwards, the 71 that are based on transition metals give 21% against 28%, with 83% of clearly different pairs in the right order, where our bar is 85%. All ten that measure over 300 µΩ cm came out at 0.4 to 0.7 of that. Only one of the 93 held nitrogen, and none was a boride or phosphide of an early transition metal.", "cautions": ["Some of these results are doubtful; see the notes after them."], "at_300_k_microohm_cm": 194.0, "at_other_broadenings_microohm_cm": {"0.05 eV": 201.0, "0.2 eV": 186.0, "0.4 eV": 174.0}, "notes_on_the_results": {"cautions": ["In this cell, the program found no broadening at which the conductivity is level at 300 K.", "Among the checked alloys that were calculated at 100 to 200 µΩ cm, one constant did as well as this method (22%), so a small difference from another such alloy may not be real."]}}, "density_of_states": {"method": "Our sums over the same levels, in r²SCAN without spin, by our plane-wave PAW DFT code, each broadened by exp(−x²/s²) with s = 0.15 eV, and counting both spins.", "known_error": "It wasn't checked against measurements. A measured Sommerfeld coefficient is larger than the bare one, by the electrons' coupling to vibrations and spins.", "at_the_fermi_level_per_ev_and_atom": 0.62}, "notes_on_the_results": {"caution": ["Some or all of this alloy's cells have partly unmixed, into domains about as wide as a cell. So the values can depend on the cell's size, and needn't be a uniform glass's."]}, "run_times": ["r²SCAN ground state and Kubo–Greenwood sums in our DFT code (100 atoms): 370 s on 16 vCPUs (AMD EPYC)."]}